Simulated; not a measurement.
{"material": "Sn(100) on CaO(001) (rock salt structure)", "family": "metal films on oxides and halides", "design": {"metal": "Sn(100)", "substrate": "CaO(001)"}, "interface": "Sn(100) on CaO(001) (rock salt structure)", "metal_structure": "β-tin", "model": "A clean film on a clean face, at 0 K. It is strained to a common cell with at least six of its atoms to a layer, and never to a smaller one or a multiple of that, even where the two lattices match, so it usually meets the face at many different sites. The work of adhesion is the work to part them, or twice the metal's surface energy if that is less. The contact angle follows from it by the Young–Dupré equation.", "method": "r²SCAN+rVV10 with PAW at 450 eV, in the DFT code. The learned potential PET-MAD searched for the face's reconstruction and the film's placing, and DFT relaxed the lowest that it found, with the ceramic's lower half held and the film's outer layers rigid. There is no dipole correction. Each material's crystal and surface energy, and an insulator's band edges, were calculated once beforehand, and aren't among this design's timed runs.", "check_against_measurements": {"summary": "The work of adhesion was compared with published wetting, mostly read at second hand (Harding 1970, Ogino 1973, Li 1992, Gladkikh 2015, and others). Nearly all is of liquid drops, whose works were divided by 0.78, the median ratio of the liquids' measured tensions to the calculated surface energies. On 46 pairs, changes were 0.73 J/m² off, against 0.84 for predicting none, but changes of substrate alone were no better than predicting none, and Fe, Co and Ni on silica came out about 1 J/m² too low. So the least change is supported only for a change of metal. A single contact angle, fitted to all pairs, does better, at 0.60. Pairs that reacted in the laboratory were left out, though some are allowed here, such as Ti on MgO. The angle was not scored, and the height and the barrier are unchecked. Three pairs that were found later, on Y₂O₃ and BaTiO₃, were missed by 0.4 to 0.6 J/m², and leave those figures nearly as they are. Only 16 of the listed crystals were compared, so the rest are unchecked, as are films of Sb, Bi and compounds.", "properties": {"work of adhesion": {"bar": "missed, with an error in a change of 0.73 J/m² where at most 0.45 was allowed, and 73% of signs right where 80% were needed", "least_change_taken_as_resolved": "0.8 J/m²"}}, "failed": {"a work of adhesion's change between two substrates": "an error in a change of 0.68 J/m², against a bar of 0.45 and 0.60 for predicting no change"}}, "work_of_adhesion_J_per_m2": 0.64, "work_to_part_J_per_m2": 0.64, "work_to_part_before_sides_relax_J_per_m2": 0.85, "work_to_part_by_PET_MAD_J_per_m2": 0.3, "given_back_as_sides_relax_J_per_m2": {"film": 0.08, "ceramic": 0.13}, "contact_angle_degrees": 85, "metal_surface_energy_J_per_m2": 0.59, "ceramic_surface_energy_mean_of_both_faces_J_per_m2": 0.93, "first_layer_above_highest_ceramic_atom_angstrom": 2.95, "first_layer_to_nearest_ceramic_atom": {"Sn–Ca": {"least_angstrom": 3.42, "mean_angstrom": 3.5, "film_atoms": 10, "film_atoms_near_the_least": 10, "near_means_within_angstrom": 0.35}, "Sn–O": {"least_angstrom": 2.2, "mean_angstrom": 3.49, "film_atoms": 10, "film_atoms_near_the_least": 2, "near_means_within_angstrom": 0.35}}, "in_the_top_angstrom_of_a_cell_of_the_bare_face": "1 Ca and 1 O", "area_angstrom2": 91.4, "film_principal_strains": [0.0305, -0.0419], "angle_as_laid_between_film_shortest_in_plane_bond_and_face_shortest_repeat_degrees": 12.5, "k_mesh": [4, 2, 1], "electron_barrier_with_HSE06_edges_eV": 2.53, "ceramic_HSE06_gap_on_its_mesh_eV": 5.31, "barrier_range_over_the_middle_atoms_eV": 0.59, "barrier_definition": "The bulk's HSE06 conduction edge, lined up on the electrostatic potential at the slab's middle atoms, less the slab's r²SCAN+rVV10 Fermi level. The range is the span of those atoms' line-ups. That span is between single sites of a thin, relaxed slab, and isn't the mean's error. In 173 test designs the innermost atoms alone moved the mean by at most about 0.25 eV.", "bulk_HSE06_and_r2SCAN_edges_seconds_on_16_CPUs": 8, "structure_relaxed_by_PET_MAD": {"cell_angstrom": [[6.76, 0.0, 0.0], [0.0, 13.519, 0.0], [0.0, 0.0, 30.256]], "elements": ["Ca", "Ca", "Ca", "Ca", "Ca", "Ca", "Ca", "Ca", "O", "O", "O", "O", "O", "O", "O", "O", "Ca", "Ca", "Ca", "Ca", "Ca", "Ca", "Ca", "Ca", "O", "O", "O", "O", "O", "O", "O", "O", "Ca", "Ca", "Ca", "Ca", "Ca", "Ca", "Ca", "Ca", "O", "O", "O", "O", "O", "O", "O", "O", "Ca", "Ca", "Ca", "Ca", "Ca", "Ca", "Ca", "Ca", "O", "O", "O", "O", "O", "O", "O", "O", "Sn", "Sn", "Sn", "Sn", "Sn", "Sn", "Sn", "Sn", "Sn", "Sn", "Sn", "Sn", "Sn", "Sn", "Sn", "Sn", "Sn", "Sn", "Sn", "Sn", "Sn", "Sn", "Sn", "Sn", "Sn", "Sn", "Sn", "Sn", "Sn", "Sn", "Sn", "Sn", "Sn", "Sn", "Sn", "Sn", "Sn", "Sn", "Sn", "Sn"], "positions_angstrom": [[1.69, 1.689, 5.5], [1.69, 5.069, 5.5], [1.69, 8.449, 5.5], [1.69, 11.829, 5.5], [5.07, 1.689, 5.5], [5.07, 5.069, 5.5], [5.07, 8.449, 5.5], [5.07, 11.829, 5.5], [0.0, 3.379, 5.522], [0.0, 6.759, 5.522], [0.0, 10.139, 5.522], [0.0, 13.518, 5.522], [3.38, 3.379, 5.522], [3.38, 6.759, 5.522], [3.38, 10.139, 5.522], [3.38, 13.518, 5.522], [0.0, 0.0, 7.859], [0.0, 3.38, 7.859], [0.0, 6.76, 7.859], [0.0, 10.139, 7.859], [3.38, 0.0, 7.859], [3.38, 3.38, 7.859], [3.38, 6.76, 7.859], [3.38, 10.139, 7.859], [1.69, 1.69, 7.859], [1.69, 5.07, 7.859], [1.69, 8.45, 7.859], [1.69, 11.829, 7.859], [5.07, 1.69, 7.859], [5.07, 5.07, 7.859], [5.07, 8.45, 7.859], [5.07, 11.829, 7.859], [1.689, 1.694, 10.272], [1.689, 5.075, 10.242], [1.69, 8.454, 10.272], [1.69, 11.833, 10.241], [5.069, 1.694, 10.258], [5.068, 5.074, 10.272], [5.069, 8.454, 10.253], [5.069, 11.834, 10.271], [-0.018, 3.371, 10.295], [-0.016, 6.783, 10.293], [-0.018, 10.127, 10.294], [-0.016, 0.023, 10.292], [3.393, 3.37, 10.293], [3.397, 6.782, 10.296], [3.395, 10.126, 10.292], [3.395, 0.022, 10.296], [0.058, -0.029, 12.696], [0.033, 3.448, 12.692], [0.056, 6.733, 12.698], [0.034, 10.205, 12.692], [3.346, -0.053, 12.697], [3.317, 3.426, 12.696], [3.345, 6.71, 12.699], [3.32, 10.183, 12.698], [1.688, 1.701, 12.559], [1.689, 5.08, 12.538], [1.689, 8.457, 12.56], [1.69, 11.837, 12.534], [5.068, 1.702, 12.905], [5.068, 5.08, 12.555], [5.068, 8.458, 12.922], [5.07, 11.837, 12.55], [7.76, 3.088, 16.059], [9.149, 0.325, 16.071], [6.359, 5.862, 16.062], [11.824, 8.482, 15.15], [10.541, 11.084, 16.019], [10.519, 4.358, 16.047], [11.822, 1.734, 15.132], [9.114, 7.147, 16.068], [7.728, 9.925, 16.078], [6.332, 12.681, 16.037], [11.208, 2.933, 18.713], [5.794, 0.27, 18.755], [9.847, 5.653, 18.858], [8.52, 8.37, 18.837], [7.15, 11.072, 18.866], [8.32, 1.933, 18.844], [9.693, 12.751, 18.866], [6.988, 4.645, 18.88], [12.39, 7.366, 18.727], [11.048, 10.036, 18.761], [7.897, 2.821, 21.822], [9.249, 0.118, 21.822], [6.545, 5.525, 21.822], [11.953, 8.229, 21.822], [10.601, 10.933, 21.822], [10.263, 4.849, 21.822], [11.615, 2.145, 21.822], [8.911, 7.553, 21.822], [7.559, 10.257, 21.822], [6.207, 12.961, 21.822], [11.277, 2.821, 24.756], [5.869, 0.118, 24.756], [9.925, 5.525, 24.756], [8.573, 8.229, 24.756], [7.221, 10.933, 24.756], [8.235, 2.146, 24.756], [9.587, 12.961, 24.756], [6.883, 4.849, 24.756], [12.291, 7.553, 24.756], [10.939, 10.257, 24.756]]}, "structure_relaxed_by_DFT": {"cell_angstrom": [[6.76, 0.0, 0.0], [0.0, 13.519, 0.0], [0.0, 0.0, 30.256]], "elements": ["Ca", "Ca", "Ca", "Ca", "Ca", "Ca", "Ca", "Ca", "O", "O", "O", "O", "O", "O", "O", "O", "Ca", "Ca", "Ca", "Ca", "Ca", "Ca", "Ca", "Ca", "O", "O", "O", "O", "O", "O", "O", "O", "Ca", "Ca", "Ca", "Ca", "Ca", "Ca", "Ca", "Ca", "O", "O", "O", "O", "O", "O", "O", "O", "Ca", "Ca", "Ca", "Ca", "Ca", "Ca", "Ca", "Ca", "O", "O", "O", "O", "O", "O", "O", "O", "Sn", "Sn", "Sn", "Sn", "Sn", "Sn", "Sn", "Sn", "Sn", "Sn", "Sn", "Sn", "Sn", "Sn", "Sn", "Sn", "Sn", "Sn", "Sn", "Sn", "Sn", "Sn", "Sn", "Sn", "Sn", "Sn", "Sn", "Sn", "Sn", "Sn", "Sn", "Sn", "Sn", "Sn", "Sn", "Sn", "Sn", "Sn", "Sn", "Sn"], "positions_angstrom": [[1.69, 1.689, 5.5], [1.69, 5.069, 5.5], [1.69, 8.449, 5.5], [1.69, 11.829, 5.5], [5.07, 1.689, 5.5], [5.07, 5.069, 5.5], [5.07, 8.449, 5.5], [5.07, 11.829, 5.5], [0.0, 3.379, 5.522], [0.0, 6.759, 5.522], [0.0, 10.139, 5.522], [0.0, 13.518, 5.522], [3.38, 3.379, 5.522], [3.38, 6.759, 5.522], [3.38, 10.139, 5.522], [3.38, 13.518, 5.522], [0.0, 0.0, 7.859], [0.0, 3.38, 7.859], [0.0, 6.76, 7.859], [0.0, 10.139, 7.859], [3.38, 0.0, 7.859], [3.38, 3.38, 7.859], [3.38, 6.76, 7.859], [3.38, 10.139, 7.859], [1.69, 1.69, 7.859], [1.69, 5.07, 7.859], [1.69, 8.45, 7.859], [1.69, 11.829, 7.859], [5.07, 1.69, 7.859], [5.07, 5.07, 7.859], [5.07, 8.45, 7.859], [5.07, 11.829, 7.859], [1.69, 1.693, 10.26], [1.689, 5.074, 10.238], [1.688, 8.448, 10.265], [1.688, 11.831, 10.228], [5.068, 1.693, 10.246], [5.068, 5.073, 10.266], [5.069, 8.45, 10.246], [5.068, 11.831, 10.256], [-0.016, 3.37, 10.288], [-0.016, 6.777, 10.291], [-0.016, 10.125, 10.286], [-0.014, 0.018, 10.28], [3.392, 3.368, 10.288], [3.394, 6.775, 10.292], [3.392, 10.124, 10.282], [3.393, 0.017, 10.284], [0.053, -0.034, 12.652], [0.037, 3.438, 12.662], [0.051, 6.727, 12.678], [0.036, 10.204, 12.663], [3.34, -0.057, 12.66], [3.322, 3.42, 12.667], [3.34, 6.707, 12.678], [3.321, 10.182, 12.653], [1.687, 1.695, 12.554], [1.688, 5.074, 12.541], [1.688, 8.449, 12.561], [1.687, 11.833, 12.522], [5.067, 1.694, 12.868], [5.068, 5.074, 12.56], [5.066, 8.459, 12.893], [5.068, 11.833, 12.537], [7.747, 3.12, 16.057], [9.14, 0.332, 16.036], [6.324, 5.956, 16.107], [11.811, 8.518, 15.092], [10.514, 11.077, 15.937], [10.566, 4.265, 16.064], [11.83, 1.694, 15.065], [9.136, 7.104, 16.077], [7.734, 9.903, 16.061], [6.356, 12.682, 15.949], [11.196, 2.952, 18.68], [5.796, 0.278, 18.625], [9.84, 5.716, 18.829], [8.484, 8.396, 18.8], [7.136, 11.083, 18.818], [8.357, 1.901, 18.788], [9.706, 12.736, 18.81], [7.012, 4.576, 18.859], [12.405, 7.342, 18.686], [11.048, 10.02, 18.636], [7.899, 2.816, 21.771], [9.251, 0.113, 21.771], [6.547, 5.52, 21.771], [11.955, 8.224, 21.771], [10.603, 10.928, 21.771], [10.265, 4.844, 21.771], [11.617, 2.141, 21.771], [8.913, 7.548, 21.771], [7.561, 10.252, 21.771], [6.209, 12.956, 21.771], [11.279, 2.817, 24.704], [5.871, 0.113, 24.704], [9.927, 5.52, 24.704], [8.575, 8.224, 24.704], [7.223, 10.928, 24.704], [8.237, 2.141, 24.704], [9.589, 12.956, 24.704], [6.885, 4.844, 24.704], [12.293, 7.548, 24.704], [10.941, 10.252, 24.704]]}, "notes_on_the_results": {"warnings": ["The ceramic's top, from which the height is taken, is at its highest O, and 0.27 Å above the bare face's. Of the atoms in its outer 1 Å, 2 of 8 O have risen by 0.27 to 0.30 Å. The rest have kept their heights within 0.1 Å."]}, "run_times": ["search of a film's placings with PET-MAD (104 atoms): 74 s on 16 vCPUs (AMD EPYC).", "r²SCAN+rVV10 relaxation of a slab, 5 runs (40 to 104 atoms): 30 to 220 s each on 16 vCPUs (AMD EPYC).", "r²SCAN+rVV10 levels of a slab (104 atoms): 69 s on 16 vCPUs (AMD EPYC)."]}